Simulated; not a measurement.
{"formula": "Ca4SiP4", "space_group": "P4_2/nmc", "property": "lattice thermal conductivity", "of": {"temperature_K": 300}, "method": {"name": "the phonons' Boltzmann equation with three-phonon, four-phonon and isotope scattering, and wave-like tunnelling between branches, on forces from r²SCAN", "program": "The DFT code, phono3py 4.13 and FourPhonon 1.3, with our own scripts for the force constants", "known_error": "In our test of r²SCAN near 300 K on 44 crystals that are bonded in three dimensions, it lay typically 13% above single crystals' measured values and 50% above polycrystals', and one in ten was off by a factor of 2."}, "notes": ["The crystal is taken as perfectly ordered, and any mixing of its elements on one kind of site, as in a solid solution, would usually lower the conductivity, and greatly if their masses differ widely.", "The conductivity is a mean over directions, for the perfect lattice as it is at 0 K, whether or not that survives to this temperature.", "The force constants were fitted to the forces in 66 randomly displaced supercells, with Born charges found by perturbation theory with r²SCAN.", "The strongest bonds set the cubic forces' share, which says little of a loosely held atom.", "The carriers' medians are weighted by the heat that each mode carries, and that of the free path needn't be the product of the other two. These medians follow whichever modes still carry the heat, so more scattering can raise them.", "Branches are counted from the lowest at each wavevector.", "The phonons' mesh has 441 wavevectors, and a listed mode's share of the heat is that of all its equivalent wavevectors together. The modes nearest Γ also stand for the longer waves that the mesh misses, so their shares, and those of the lowest frequencies, depend on the mesh.", "Tunnelling between branches is in the conductivity, and is left out of the shares of the heat and of the medians.", "Wavevectors q are in the reciprocal axes of the conventional cell."], "caution": "The crystal's structure or ground state is in some doubt; see the notes after the results.", "values": {"conductivity_W_per_m_K": 4.8, "conductivity_by_axis_W_per_m_K": {"a": 5.1, "b": 5.1, "c": 4.0}, "isotopically_pure_conductivity_W_per_m_K": 4.8, "conductivity_in_100_nm_grains_W_per_m_K": 3.0, "conductivity_by_axis_within_one_100_nm_grain_W_per_m_K": {"a": 3.3, "b": 3.3, "c": 2.5}, "frequency_below_which_heat_is_carried_in_100_nm_grains_cm-1": {"50%": 84, "90%": 173}, "percent_of_heat_by_the_lowest_three_branches_in_100_nm_grains": 59, "lattice_thermal_diffusivity_mm2_per_s": 3.0, "isochoric_heat_capacity_MJ_per_m3_K": 1.61, "heat_carriers": {"median_free_path_nm": 43, "median_speed_km_per_s": 3.6, "median_lifetime_ps": 9.9, "percent_of_heat_capacity_that_carries_half_the_heat": 0.73}, "frequency_below_which_heat_is_carried_cm-1": {"50%": 62, "90%": 157}, "percent_of_heat_by_frequency_cm-1": {"0 to 40": 30, "40 to 60": 19, "60 to 80": 12, "80 to 100": 13, "100 to 120": 6, "120 to 140": 5, "140 to 160": 5, "160 to 180": 4, "180 to 200": 1, "over 200": 4}, "percent_of_heat_by_branch": {"1": 26, "2": 23, "3": 24, "4": 4, "5": 1, "6": 2, "7 to 54": 20}, "modes_that_carry_the_most_heat": [{"branch": 1, "at": "q = (1/7, 0, 0)", "equivalent_wavevectors": 4, "frequency_cm-1": 22, "speed_km_per_s": 3.8, "lifetime_ps": 110, "percent_of_heat": 5.6}, {"branch": 3, "at": "q = (1/7, 0, 0)", "equivalent_wavevectors": 4, "frequency_cm-1": 39, "speed_km_per_s": 6.6, "lifetime_ps": 34, "percent_of_heat": 5.3}, {"branch": 3, "at": "q = (1/7, 0, 1/9)", "equivalent_wavevectors": 8, "frequency_cm-1": 54, "speed_km_per_s": 6.3, "lifetime_ps": 21, "percent_of_heat": 5.2}, {"branch": 2, "at": "q = (1/7, 1/7, 1/9)", "equivalent_wavevectors": 8, "frequency_cm-1": 39, "speed_km_per_s": 3.8, "lifetime_ps": 39, "percent_of_heat": 3.2}, {"branch": 2, "at": "q = (1/7, 1/7, 0)", "equivalent_wavevectors": 4, "frequency_cm-1": 31, "speed_km_per_s": 3.7, "lifetime_ps": 60, "percent_of_heat": 2.6}, {"branch": 1, "at": "q = (0, 0, 1/9)", "equivalent_wavevectors": 2, "frequency_cm-1": 23, "speed_km_per_s": 3.7, "lifetime_ps": 96, "percent_of_heat": 2.5}, {"branch": 2, "at": "q = (0, 0, 1/9)", "equivalent_wavevectors": 2, "frequency_cm-1": 23, "speed_km_per_s": 3.7, "lifetime_ps": 96, "percent_of_heat": 2.5}, {"branch": 1, "at": "q = (1/7, 1/7, 0)", "equivalent_wavevectors": 4, "frequency_cm-1": 30, "speed_km_per_s": 3.5, "lifetime_ps": 64, "percent_of_heat": 2.5}], "heat_capacity_weighted_anharmonic_linewidth_percent_of_frequency": 1.5, "cubic_forces_at_classical_thermal_displacements_percent_of_harmonic": 18, "four_phonon_percent_of_heat_carrying_phonons_scattering": 5, "tunnelling_percent_of_conductivity": 6}, "structure": {"origin_choice": 2, "cell": {"a": 8.256, "c": 6.116}, "sites": [["Ca", "8g", 0.25, 0.0196, 0.5696], ["Si", "2a", 0.75, 0.25, 0.75], ["P", "8g", 0.25, 0.5224, 0.0435]], "relaxed_in": "r²SCAN", "starting_structure": "a calculated one from the Alexandria database"}, "ground_state": {"method": "r²SCAN", "program": "dft", "energy_above_hull_meV_per_atom": 29, "magnetic_order": "none"}, "notes_on_the_results": {"notes": ["The conductivity would be 6% higher without four-phonon scattering, and unchanged in the relaxation-time approximation.", "Our own correction for the longest sound waves, which phono3py's mesh samples poorly, gives 14% of the conductivity.", "The grains' walls are taken to scatter every phonon. The conductivity in grains includes 0.27 W/(m K) of tunnelling, which was calculated again with the walls' scattering added to the modes' widths. The values by axis within one grain include tunnelling.", "Tunnelling isn't calculated again for the mean values without four-phonon scattering and with one isotope of each element, but is held at 0.27 W/(m K).", "By the fitted force constants, the lowest optical mode at Γ is 97 cm⁻¹, moving the atoms mostly perpendicular to c, with 76% of its kinetic energy on Ca and 24% on P; and the lowest mode of the waves that double the cell, at X, is 73 cm⁻¹, moving the atoms mostly along c, with 51% of its kinetic energy on Ca and 39% on P. A mode can be low because its atoms are heavy, so these shares needn't show which atom is held most loosely.", "A separate calculation of its harmonic spectrum, by frozen waves, found no imaginary mode at its own wavevectors.", "The remaining notes are on the crystal's structure and ground state.", "The crystal lies 29 meV per atom above another structure of this formula, one from the Materials Project in space group P-43n.", "At its size, the gap in r²SCAN is typically 20 to 40% too narrow, by our tests, and can be under half the real one."]}, "run_times": {"this_property": ["Drawing of randomly displaced supercells: 1 s on 4 vCPUs (AMD EPYC).", "r²SCAN single point, 70 runs: from 6 s (54 atoms, 6 k-points) to 33 s (90 atoms, 2×2×2 k-mesh) on 16 vCPUs, summing to 15 min.", "r²SCAN DFPT permittivity and Born charges with their ground state (18 atoms, 54 k-points, 128-point k-mesh for the density and further k-points of its own for the field's response): 70 s on 16 vCPUs (AMD EPYC).", "phono3py and FourPhonon, phonon Boltzmann transport with three-phonon scattering and randomly sampled four-phonon processes, after a fit of force constants to given forces (18 atoms, 441 three-phonon q-points): 3.3 min on 16 vCPUs (AMD EPYC).", "Together these used 5.2 vCPU-hours."]}}